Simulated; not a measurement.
{"formula": "COS", "space_group": "R3m", "property": "second-order optical susceptibility", "method": {"name": "r²SCAN perturbation theory to third order, for the electrons at low frequency with the ions held, on the structure from r²SCAN+rVV10", "program": "The DFT code, with our own scripts for the figures over directions", "known_error": "In our tests on 17 crystals with gaps over 1.5 eV in r²SCAN, a main entry was typically 15% from the one measured with infrared light and at worst 3 times it, in NaNO₂, and small entries were far rougher."}, "notes": ["The response has local fields but no excitons, and keeps r²SCAN's own gap, which is about 5.1 eV on its k-mesh, though a mesh can miss the band edges.", "d is half of χ⁽²⁾, in Voigt's notation with x along a and z along c. Symmetry, and Kleinman's at low frequency, gives the entries that aren't listed, and all change sign in the inverted crystal.", "A powder's d is Kurtz and Perry's root mean square over orientations, which ignores phase matching. The largest d is a size, without its sign.", "Miller's ratio is the powder's d over the cube of the mean linear susceptibility.", "The remaining notes are on the crystal's structure and ground state.", "In a crystal of molecules, the gap in r²SCAN+rVV10 was typically 35 to 45% narrower than by G₀W₀ in our tests."], "structure": {"cell": {"a": 6.016, "c": 5.821}, "sites": [["C", "3a", 0, 0, 0], ["O", "3a", 0, 0, 0.1992], ["S", "3a", 0, 0, 0.7324]], "relaxed_in": "r²SCAN+rVV10", "starting_structure": "a calculated one from the Materials Project"}, "values": {"powder_d_pm_per_V": 0.7, "largest_d_with_pump_and_harmonic_polarised_alike_pm_per_V": 1.03, "light_polarised_for_that_d": "at θ = 64° from z and φ = −30° from x", "d_pm_per_V": {"d31": 0.63, "d22": 0.54, "d33": -0.34}, "refractive_indices_for_light_polarised": {"across c": 1.459, "along c": 1.825}, "miller_ratio_pm_per_V": 0.194}, "measured": ["Measured on OCS (R3m): refractive index 1.574 (film, at 670 nm, 50 K, two-angle laser interferometry)."], "ground_state": {"method": "r²SCAN+rVV10", "program": "dft", "energy_above_hull_meV_per_atom": 162, "magnetic_order": "none"}, "notes_on_the_results": {"notes": ["The tests that give the known error had no molecular crystal."]}, "run_times": {"this_property": ["r²SCAN DFPT Raman tensors and χ⁽²⁾ with their ground state (3 atoms, 4×4×4 k-mesh, 8×8×8 k-mesh for the field's response in a reduced basis): 78 s on 16 vCPUs (AMD EPYC)."]}}